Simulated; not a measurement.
{"formula": "Ni3Al4", "space_group": "Ia-3d", "property": "vacancy", "of": {"defect": "Al vacancy", "site": ["Al", "48f", 0.0083, 0, 0.25], "charge": 0}, "method": {"name": "r²SCAN supercell, relaxed in a fixed cell", "program": "dft", "known_error": "In 25 pure metals the vacancy's energy was 0.3 eV from the measured one on average and up to 1.1 eV off; no alloy or metallic compound was checked, and of magnetic compounds only two oxides, whose O vacancies were 0.3 and 0.9 eV too high."}, "notes": ["It is in a supercell of 56 atoms that repeats every 9.8 Å.", "In the compound the chemical potential of Al is at most its element's, and wherever it is lower, the vacancy costs less by as much.", "An element's sites are numbered in the order in which the structure lists them."], "structure": {"cell": {"a": 11.317}, "sites": [["Ni", "48g", 0.125, 0.3688, 0.8812], ["Al", "16a", 0, 0, 0], ["Al", "48f", 0.0083, 0, 0.25]], "relaxed_in": "r²SCAN", "starting_structure": "a calculated one from the Materials Project"}, "values": {"formation_energy_with_its_atom_put_in_its_element_eV": 2.62, "the_same_with_no_atom_moved_eV": 2.89, "element_as": "fcc Al (space group Fm-3m)", "change_of_net_moment_muB": 0.0}, "ground_state": {"method": "r²SCAN", "program": "dft", "energy_above_hull_meV_per_atom": 0, "magnetic_order": "none"}, "notes_on_the_results": {"notes": ["Of the sites that DFT relaxed, the cheapest is Al2. The energy with no atom moved is rough, since it adds the gain by relaxing as found on the relaxation's coarser k-points.", "Relaxing moves the nearest atoms: 6 Ni by between 0.03 Å inwards and 0.10 Å outwards; 5 Al by 0.09 to 0.21 Å inwards.", "The final run's finer k-points lowered the vacancy's energy by 0.15 eV, which is included. A learned potential (PET-OMat) gave DFT its first guesses, and found no other low minimum by pushing the atoms around this vacancy. Also relaxed: Al1, 0.03 eV higher (its largest move is Al's 0.10 Å)."]}, "run_times": {"this_property": ["The learned potential PET-OMat, relaxations of a supercell with a vacancy (55 atoms, 2 defect positions): 27 s on 16 vCPUs (Intel Xeon).", "r²SCAN relaxation in a fixed cell, 3 runs (3×3×3 k-mesh): from 15 s (55 atoms, 3 steps) to 38 s (56 atoms, 4 steps) on 16 vCPUs (AMD EPYC), summing to 85 s.", "r²SCAN single point, 9 runs: from 12 s (55 atoms, 3×3×3 k-mesh) to 1.9 min (55 atoms, 6×6×6 k-mesh) on 16 vCPUs (AMD EPYC), summing to 6.3 min.", "r²SCAN single point (56 atoms, 3×3×3 k-mesh): 18 s on 4 vCPUs (AMD EPYC).", "Together these used 2.2 vCPU-hours.", "Its runs, timed or not, include those on the perfect crystal, but not any shared ones behind its element's energy."]}}